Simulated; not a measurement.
{"formula": "V2W6Al", "space_group": "C2/m", "property": "optical response and colour of a metal", "method": {"name": "r²SCAN", "program": "dft", "known_error": "In our tests on 21 metals, its reflectance near 633 nm missed the measured one by 4 percentage points in the median, but by 19 to 28 in copper, TiN and AuAl₂, and in an earlier test by 38 in VN."}, "notes": ["The spectrum is that of independent particles, without local fields or spin–orbit coupling. The free electrons' damping isn't calculated, but taken as 0.1 eV. The transitions between bands are smeared by 0.1 eV, and their lifetimes, which would smooth peaks and dips, are left out.", "A reflectance is a flat surface's at normal incidence, and the colour is that of its mirror reflection in daylight. They and ε are means over polarisations. The film is free-standing and has that mean ε, and the sunlight is AM1.5G. The sphere is far smaller than the wavelength, and a value for a range is a mean over photon energy.", "The lowest plasmon is taken as the first energy at which ε₁ rises through zero with an ε₂ under 2, or under 5 if that zero is sharp."], "structure": {"cell": {"a": 12.951, "b": 4.414, "c": 5.142, "beta": 111.2}, "sites": [["V", "4i", 0.1104, 0, 0.5721], ["W", "4i", 0.2221, 0, 0.1129], ["W", "4i", 0.3348, 0, 0.6681], ["W", "4i", 0.4439, 0, 0.2274], ["Al", "2a", 0, 0, 0]], "relaxed_in": "r²SCAN", "starting_structure": "a calculated one from the Alexandria database"}, "values": {"unscreened_plasma_energy_of_free_electrons_eV": 3.28, "least_unscreened_plasma_energy_over_polarisations_eV": 2.92, "polarisation_of_plasmon_and_onset": "in the direction in which the crystal conducts best", "lowest_plasmon_eV": null, "interband_onset_eV": null, "reflectance_percent": {"450 nm": 54, "550 nm": 58, "633 nm": 59, "650 nm": 59}, "permittivity_at_633_nm": {"ε1": 4.3, "ε2": 31}, "interband_ε2": {"0.5 eV": 84, "0.75 eV": 50, "1 eV": 47, "1.25 eV": 49, "1.5 eV": 38, "2 eV": 30, "3 eV": 23, "5 eV": 18}, "colour_CIELAB": {"L*": 81, "a*": 0, "b*": 3, "C*": 3}, "sunlight_absorbed_by_an_opaque_piece_percent": 39, "daylight_through_a_10_nm_film_percent": 15, "width_of_hyperbolic_range_eV": 0.0, "absorption_of_a_small_sphere_in_water_um2_per_um3": {"400 to 700 nm": 9.7, "700 to 1350 nm": 3.4}, "mean_interband_ε2_from_800_to_2500_nm": 51}, "ground_state": {"method": "r²SCAN", "program": "dft", "energy_above_hull_meV_per_atom": 89, "magnetic_order": "none"}, "notes_on_the_results": {"notes": ["The free electrons' plasma energy is 3.28 eV (3.5 nearly perpendicular to the ab plane, 3.4 along b and 2.9 at 9° from a). The plasmon is given for light polarised in the direction in which the crystal conducts best. That polarisation's ε₁ first rises through zero at 0.77 eV, but with an ε₂ of 51 that is too damped to count as a plasmon. That polarisation has no plasmon up to 24 eV.", "For light polarised in the direction in which the crystal conducts best, the ε₂ of the transitions between bands is already over 1 at 0.3 eV, the lowest energy that is looked at, so no onset is given.", "At 633 nm, depending on the polarisation, the reflectance runs from 56 to 61%, a contrast of 5 points.", "The absorption of a small sphere of it in water has no strong, clear peak between 0.5 and 5 eV, but rises to 30 μm² per μm³ by 5 eV. The sphere's plasmon needs ε₁ near −3.5 and a small ε₂.", "From 3.04 eV to 4.06 eV, ε₁ is negative for one polarisation and positive for another, and that is the widest of several such stretches. But to count as hyperbolic it has to be larger in size than ε₂ in both, and no such range is 0.05 eV wide. Within that stretch it comes nearest at 3.36 eV, where ε is −1.1 + 20i at 29° from a and 2.7 + 20i along b."]}, "run_times": {"this_property": ["r²SCAN single point with independent-particle optics (9 atoms, 420 k-points, 210-point k-mesh for the optics, 140 bands, k·p interpolation between the k-points): 3.5 min on 4 vCPUs (Intel Xeon)."]}}